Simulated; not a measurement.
{"formula": "Ba2BiMgO6", "space_group": "Fm-3m", "property": "magnetic ground state among collinear orders", "method": {"name": "r²SCAN", "program": "dft", "known_error": "On oxides and halides that come out as metals without a U in our tests, it told rightly whether a magnet has a net moment or is an antiferromagnet in 25 of 44, and gave moments to 32 of 38 that have no magnetic order. Its competing phases and elements may have used any of our builds. Put on one zero, their energies agreed within 0.13 meV per atom in nine of ten, but about one magnetic run in fifty ended in another state."}, "notes": ["The moments are spins alone, and a site's is that within a sphere whose radius is about 0.4 of its atom's shortest bond.", "The values with spin–orbit coupling rest on a further run, with no atom moved and the spins started along c. All the others leave it out.", "r²SCAN can give a metal moments that are too large, or that the real one lacks, and can choose the wrong order."], "caution": "Some of these results are doubtful; see the notes after them.", "values": {"magnetic_order": "ferromagnetic", "kind_of_order_is_decided_in_this_method": true, "net_moment_μB_per_formula_unit": 1.0, "magnetisation_T": 0.08, "site_moments_μB": {"O": 0.17}, "spin_polarisation_at_fermi_level_percent": -100, "whole_band_gap_of_the_insulating_spin_eV": 2.08, "with_spin_orbit": {"sizes_of_spin_moments_μB": {"O": 0.17}, "net_spin_moment_μB_per_formula_unit": 1.0}, "without_it_on_the_same_k_points": {"sizes_of_spin_moments_μB": {"O": 0.17}, "net_spin_moment_μB_per_formula_unit": 1.0}, "list_of_orders": [{"order": "parallel spins", "energy_meV_per_magnetic_atom": 0}, {"order": "no moments", "energy_meV_per_magnetic_atom": 8.9}]}, "structure": {"cell": {"a": 8.344}, "sites": [["Ba", "8c", 0.25, 0.25, 0.25], ["Bi", "4a", 0, 0, 0], ["Mg", "4b", 0.5, 0.5, 0.5], ["O", "24e", 0.2503, 0, 0]], "relaxed_in": "r²SCAN", "starting_structure": "a calculated one from the Open Quantum Materials Database"}, "ground_state": {"method": "r²SCAN", "program": "dft", "energy_above_hull_meV_per_atom": 69}, "notes_on_the_results": {"notes": ["By their coarse meshes of k-points, the list's energies can be several meV off.", "The polarisation is averaged over about 0.1 eV, and is negative since it favours the minority spin.", "This is the lowest state found from nine collinear starts. The list's distances and energies, per O, are from rougher runs with fewer k-points, on the structure relaxed from parallel spins. With the full k-points, and relaxed only where that promised a gain, the best other state lies 8.5 meV per O higher.", "It is a half-metal, with its gap in the majority spin. The crystal's carriers and moments are those of holes in its anions' p bands. A functional without exact exchange spreads such holes too far, and so can a hybrid on the same symmetric structure. A real crystal would probably trap them, on single anions or in bonds between two, and not be a magnetic metal."]}}